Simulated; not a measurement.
{"formula": "ZrMn2C2", "space_group": "P-3m1", "property": "Bader charges", "method": {"name": "r²SCAN, with Bader's analysis of the density", "program": "our DFT code", "known_error": "In our tests on over 100 crystals, our DFT code's and VASP's mean charges of an element differed by 0.01 e in the median, and by about 0.3 e at most, in perchlorates, where our DFT code's match a calculation with all the electrons."}, "notes": ["A Bader charge is not an oxidation state: in a salt it's usually smaller, and in an alloy it also counts how the atoms share the space.", "Our own script averages the atoms' charges, and gives any maximum of the density on a bond between two like atoms of a non-metal or metalloid to those atoms.", "Electrons between the atoms, as in an electride, count as an atom's unless the density has a maximum there.", "The remaining notes are on the crystal's structure and ground state.", "r²SCAN can give a metal moments that are too large, or that the real one lacks, and can choose the wrong order."], "structure": {"cell": {"a": 3.306, "c": 5.747}, "sites": [["Zr", "1a", 0, 0, 0], ["Mn", "2d", "1/3", "2/3", 0.3664], ["C", "2d", "1/3", "2/3", 0.7324]], "relaxed_in": "r²SCAN", "starting_structure": "a calculated one, made by putting other elements into a structure from the Materials Project or the Crystallography Open Database and relaxing it with the learned potential PET-OMat"}, "values": {"mean_charges_e": {"Zr": 1.79, "Mn": 0.76, "C": -1.65}, "mean_basin_volumes_Å3": {"Zr": 12.0, "Mn": 9.7, "C": 11.5}}, "ground_state": {"method": "r²SCAN", "program": "our DFT code", "energy_above_hull_meV_per_atom": 80, "magnetic_order": "antiferromagnetic"}, "run_times": {"this_property": ["Our DFT code, r²SCAN single point with Bader charges (10 atoms, 972 k-points, spin-polarised): 8 s on 16 vCPUs (AMD EPYC)."]}}